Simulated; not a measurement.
{"formula": "La2Pd6Zn", "space_group": "P-3m1", "property": "optical response and colour of a metal", "method": {"name": "r²SCAN", "program": "dft", "known_error": "In our tests on 21 metals, its reflectance near 633 nm missed the measured one by 4 percentage points in the median, but by 19 to 28 in copper, TiN and AuAl₂, and in an earlier test by 38 in VN."}, "notes": ["The spectrum is that of independent particles, without local fields or spin–orbit coupling. The free electrons' damping isn't calculated, but taken as 0.1 eV. The transitions between bands are smeared by 0.1 eV, and their lifetimes, which would smooth peaks and dips, are left out.", "A reflectance is a flat surface's at normal incidence, and the colour is that of its mirror reflection in daylight. They and ε are means over polarisations. The film is free-standing and has that mean ε, and the sunlight is AM1.5G. The sphere is far smaller than the wavelength, and a value for a range is a mean over photon energy.", "r²SCAN misplaces the f levels of La, so the transitions from or to them are unreliable.", "The lowest plasmon is taken as the first energy at which ε₁ rises through zero with an ε₂ under 2, or under 5 if that zero is sharp. The strongest peak of energy loss can lie far higher. Over 8 eV ε₁ often grazes zero, so the plasmon can be many eV wide, and another zero could have counted. Its energy hasn't been tested against measurement."], "values": {"unscreened_plasma_energy_of_free_electrons_eV": 3.77, "least_unscreened_plasma_energy_over_polarisations_eV": 3.1, "polarisation_of_plasmon_and_onset": "along c", "lowest_plasmon_eV": 9.42, "interband_onset_eV": null, "reflectance_percent": {"450 nm": 51, "550 nm": 50, "633 nm": 50, "650 nm": 50}, "permittivity_at_633_nm": {"ε1": 6.3, "ε2": 21}, "interband_ε2": {"0.5 eV": 15, "0.75 eV": 13, "1 eV": 21, "1.25 eV": 20, "1.5 eV": 20, "2 eV": 20, "3 eV": 14, "5 eV": 9.5}, "colour_CIELAB": {"L*": 76, "a*": 0, "b*": -1, "C*": 1}, "sunlight_absorbed_by_an_opaque_piece_percent": 48, "daylight_through_a_10_nm_film_percent": 22, "width_of_hyperbolic_range_eV": 0.0, "absorption_of_a_small_sphere_in_water_um2_per_um3": {"400 to 700 nm": 14, "700 to 1350 nm": 4.8}, "mean_interband_ε2_from_800_to_2500_nm": 18}, "structure": {"cell": {"a": 5.76, "c": 5.927}, "sites": [["La", "2d", "1/3", "2/3", 0.1935], ["Pd", "6i", 0.1717, 0.8283, 0.6888], ["Zn", "1a", 0, 0, 0]], "relaxed_in": "r²SCAN", "starting_structure": "a calculated one from the Alexandria database"}, "ground_state": {"method": "r²SCAN", "program": "dft", "energy_above_hull_meV_per_atom": 19, "magnetic_order": "none"}, "notes_on_the_results": {"notes": ["The free electrons' plasma energy is 3.77 eV (3.1 across c and 4.8 along c). The plasmon is given for light polarised along c, where the crystal conducts best. That polarisation's ε₁ first rises through zero at 1.81 eV, but with an ε₂ of 13 that is too damped to count as a plasmon. The lowest zero that is sharp, or has little loss, is the plasmon at 9.42 eV.", "Up to 8 eV, the mean ε₂ of the transitions between bands has a local peak of 22 at 1.8 eV. For light polarised along c, the ε₂ of the transitions between bands is already over 1 at 0.3 eV, the lowest energy that is looked at, so no onset is given. A clear window, in which it stays under 1 just above the plasmon, is looked for only where the plasmon lies under 5 eV.", "At 633 nm, depending on the polarisation, it reflects 53% across c and 44% along c, a contrast of 9 points.", "The absorption of a small sphere of it in water has no strong, clear peak between 0.5 and 5 eV, but rises to 57 μm² per μm³ by 5 eV. The sphere's plasmon needs ε₁ near −3.5 and a small ε₂.", "From 0.57 eV to 1.81 eV, ε₁ is negative for one polarisation and positive for another, and that is the widest of several such stretches. But to count as hyperbolic it has to be larger in size than ε₂ in both, and no such range is 0.05 eV wide. Within that stretch it comes nearest at 0.70 eV, where ε is 11 + 12i across c and −28 + 29i along c."]}, "run_times": {"this_property": ["r²SCAN single point with independent-particle optics (9 atoms, 486 k-points, 177 bands, k·p interpolation between the k-points): 83 s on 4 vCPUs (AMD EPYC)."]}}